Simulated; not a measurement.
{"fragment": "NH2NH", "formula": "H3N2", "covered_by": "CO*, 8 in the cell, or 7.1 a nm²", "face": "Mo(110)", "about": "Part of a network of reactions for the thermal atomic layer deposition of Mo on itself. The slab was cut from the crystal at rev-vdW-DF2's lattice (a = 3.149 Å), and is 6.7 Å thick, with its lowest 50% of atoms held. In rev-vdW-DF2's tests of this slab with Cl, CO and an adatom, a finer k-mesh than the energies' moved an energy of adsorption by up to 0.03 eV (1.5%), a wider cell (where the site was the same) by 0.02 eV (0.8%), and more held layers by 0.02 eV (0.9%), where the percentages are of those energies' mean size. ", "method": "Plane-wave PAW DFT in our DFT code. rev-vdW-DF2 made the structures and vibrations, from starts that learned potentials proposed, and r²SCAN+rVV10, optB88-vdW and RPBE are single points on those structures. optB88-vdW is close kin to rev-vdW-DF2, so their agreement shows little. RPBE has no dispersion, so it binds large fragments too weakly, to the slab and to each other. A star marks what is adsorbed. Energies are electronic, with no zero-point energy unless they say so. PET-MAD ran with D3 dispersion. The slab is Mo64, with its lowest 32 atoms held, in a cell of 1.12 nm² by 22.5 Å, with a dipole correction. Its k-mesh is 2×2 shifted for structures and 3×3 for energies, which are extrapolated from a Gaussian smearing of 0.2 eV. Each energy had a search for lower electronic states. rev-vdW-DF2's also tested for a magnet, and the other methods have spin only where it found one. In a bond or a structure the slab's atoms are marked (s) and the layer's (l), and z is from the slab's highest atom under the layer alone. Atoms count as bonded within 1.22 times the sum of their covalent radii plus 0.1 Å, and hollows of different stacking aren't told apart. Wavenumbers are with the slab held still, so by the reduced mass the stretch of a bond to one of its atoms is too low, by up to about half where that atom is much the lighter. The layer is held still too, so the stretch of a heavy atom's bond to one of its light atoms can be several times too low. The layer's copies are spectators, and whatever the equation names is added to them. Every structure has that same count, which stay whole on the slab but are arranged anew, and its energy is taken against the layer alone, as its own search arranged it, which needn't be the lowest way. What is added can squeeze the spectators into the rest of a small cell, which can cost more than on a wide face at this coverage. Only a metal atom that is added, bare or in a complex, may bond to spectators, and not if one of its ligands is their like. Any other bond to one counts as another species, and so as another step. Whether such a layer would form, or last at a process's temperature, isn't tested here.", "the_layer_alone_in_rev-vdW-DF2": {"copies_by_their_bonds": {"C to 3 Mo": 8}}, "known_errors": ["Against 9 binding energies of H, O and small molecules on Ru, Rh and Ir, derived from measurements, the mean absolute error was 0.33 eV (29% of the mean size) in rev-vdW-DF2, 0.49 (43%) in r²SCAN+rVV10, 0.33 (29%) in optB88-vdW and 0.29 (25%) in RPBE. In rev-vdW-DF2, all of them were too strong. RPBE's error is mostly that of NH₃ and two alkanes, which it binds too weakly or not at all. In rev-vdW-DF2, 7 differences between them of over 0.2 eV (0.61 on average) were 25% off, and 100% had the right sign. So rev-vdW-DF2 missed our pass mark (0.2 eV and 25%, with differences under 50% off and 85% right in sign). Trends between faces are barely tested. No measured case had a halogen, a precursor or a large ligand, or was on Mo or a compound.", "That check is of clean faces. Among spectators only two values were checked, water's binding among O on Ru and CO's barrier to burning among O on Rh (with 0.44 of a layer, against the measured 0.5), and the mean absolute error was 0.18 eV (20% of the mean size) in rev-vdW-DF2, 0.33 (37%) in r²SCAN+rVV10, 0.18 (21%) in optB88-vdW and 0.27 (30%) in RPBE. These are too few for a pass.", "A lower arrangement may exist. A fragment that is no step's reactant has seldom had such a start.", "Of 161 random states and tops on covered faces, a search twice as long from another seed found one lower by over 0.1 eV for 29 (18%), by 1.12 eV at most, and only a higher one for 25. It found one for 1 of the 2 that had none.", "In 14 random cases with no spin in the narrower cells, VASP's r²SCAN+rVV10 gave the saddles' heights over their two ends within 0.008 eV of this program's on average (1.0% of their mean size), and 0.04 eV at worst."], "search": "The learned potential PET-MAD relaxed 72 starts, and then 32 changes to the lowest. Some were set aside, as it bonded to a spectator (2 starts). Another learned potential relaxed the lowest again. DFT relaxed 5 of the proposed structures.", "reaction": "2 NH3(g) → NH2NH* + 1.5 H2(g)", "its_energy_eV": {"covered": {"rev-vdW-DF2": -0.61, "r²SCAN+rVV10": -0.59, "optB88-vdW": -0.67, "RPBE": 0.61, "range": "1.28 eV, 206% of their mean size (0.08 eV without RPBE)", "signs": "differ, but only by RPBE's"}, "clean": {"rev-vdW-DF2": -0.38, "r²SCAN+rVV10": -0.35, "optB88-vdW": -0.4, "RPBE": 0.56}}, "rise_from_the_clean_face_eV": {"rev-vdW-DF2": -0.23, "r²SCAN+rVV10": -0.24, "optB88-vdW": -0.27, "RPBE": 0.05, "range": "0.32 eV, 162% of their mean size (0.04 eV without RPBE)", "signs": "differ, but only by RPBE's"}, "in_rev-vdW-DF2": {"bonded": "N to 2 Mo; N to 1 Mo", "bonded_on_the_clean_face": "N to 2 Mo; N to 1 Mo", "bonds_to_the_slab_Å": {"N1–Mo(s)": [2.13, 2.19], "N3–Mo(s)": [2.25]}, "own_bonds_Å": {"N1–H2": 1.03, "N1–N3": 1.44, "N3–H4": 1.03, "N3–H5": 1.03}, "bader_charge_e": -0.33, "bader_charges_e": {"N1": -0.81, "H2": 0.39, "N3": -0.74, "H4": 0.42, "H5": 0.42}, "work_function_eV": {"the_layer_alone": 6.35, "with_it": 5.82}, "wavenumbers_cm-1": "243 262 387 411 501 682 737 958 1148 1227 1340 1557 3227 3295 3298", "to_the_nearest_spectators_Å": ["H4–O(l) 2.03", "H5–O(l) 2.12", "N3–O(l) 2.76"], "structure_Å": "N1 0.00 0.00 1.57; H2 -0.02 -0.62 2.40; N3 0.09 1.38 1.97; H4 0.92 1.52 2.58; H5 -0.75 1.67 2.49; Mo(s) -1.41 -0.32 -0.07; Mo(s) 1.27 -0.42 -0.09; Mo(s) 0.32 2.25 -0.10; O(l) 2.84 0.89 2.67; O(l) -2.80 1.12 2.50; O(l) 0.71 3.97 2.68"}, "run_times": ["a search for a fragment's layers with the learned potential PET-MAD (104 atoms): 2,762 s on 16 vCPUs (AMD EPYC).", "anneals by molecular dynamics, and relaxations with a learned potential, and not DFT (80 atoms): 121 s on one shared H100.", "relaxations with a learned potential, and not DFT, 2 runs (80 to 85 atoms): 1 to 2 s each on one shared H100.", "rev-vdW-DF2 relaxation of a slab in our DFT code, 9 runs (80 to 85 atoms): 62 to 471 s each on 16 vCPUs (AMD EPYC, Intel Xeon).", "rev-vdW-DF2 single point on a slab in our DFT code, with a search for lower electronic states, 3 runs (80 to 85 atoms): 67 to 1,090 s each on 16 vCPUs (AMD EPYC, Intel Xeon).", "a search for a fragment's poses with the learned potential PET-MAD (69 atoms): 88 s on 16 vCPUs (AMD EPYC).", "a search for a fragment's poses among spectators with the learned potential PET-MAD (85 atoms): 542 s on 16 vCPUs (AMD EPYC).", "r²SCAN+rVV10 single point on a slab in our DFT code, with a search for lower electronic states, 2 runs (80 to 85 atoms): 118 to 126 s each on 16 vCPUs (AMD EPYC).", "optB88-vdW single point on a slab in our DFT code, with a search for lower electronic states, 2 runs (80 to 85 atoms): 43 to 53 s each on 16 vCPUs (AMD EPYC).", "RPBE single point on a slab in our DFT code, with a search for lower electronic states, 2 runs (80 to 85 atoms): 37 to 60 s each on 16 vCPUs (AMD EPYC).", "rev-vdW-DF2 force constants of an adsorbate by finite differences in our DFT code (85 atoms): 434 s on 16 vCPUs (AMD EPYC)."]}